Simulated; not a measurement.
{"property": "core-level binding energies and their shifts (XPS)", "molecule": "Zr(OiPr)4", "molecule_name": "tetraisopropoxozirconium", "structure_from": "One conformer of a single free molecule, which r²SCAN+rVV10 in our DFT code relaxed from the learned potential OrbMol's. Some such vapours are largely dimers, and some of these compounds may never have been made.", "series": ["Core levels of compounds of Zr, as free molecules, changing the ligands", "Core levels of the compounds M(OiPr)4, as free molecules, changing the central atom M"], "definition": "A binding energy is the energy that takes one electron out of that atom's core shell, with the other electrons relaxed and the nuclei held, as in the main line of an X-ray photoelectron spectrum (XPS). It counts from the vacuum level. A shift is this line less the other, so that a positive one is a higher binding energy. Its initial-state part is the change in the depth of the shell's Kohn–Sham level without a hole, and its final-state part is the rest, which is negative where the hole is better screened. Satellites, multiplets and vibrations are left out.", "method": "Plane-wave PAW DFT in VASP 6.6.1, in r²SCAN, HSE06, RPBE and PBEsol, all on that one structure, with a cutoff of 450 eV, real-space projectors, Gaussian smearing of 0.05 eV and a cube 20 Å wide, with the Coulomb kernel cut off. The PAW files are Zr_sv, C, O and H. Each energy is the difference of two self-consistent total energies, with and without the hole (ΔSCF). The hole is spherical and has no spin, and the rest of the core is frozen. The runs have no spin. The electron leaves the molecule. With a hole the bands' fillings are held, with few or no empty bands, so VASP's warnings of too few bands and of their order are expected. The energy is minimised until a step gains under 3 meV, or for at most 40 steps (twice, if those still gain over 30), in PBEsol from the ground state's orbitals, and then in each other functional from the last one's. That aims at the state which grows out of the ground state, though where the hole pulls an empty level down, electrons can drift into it. Charges are Bader's, from critic2, and count the hole's own. They're only a rough guide to a shift, since a hole makes its atom's basin swell, and the border between two atoms of one element moves easily.", "scale": "The calculation gives only differences, so each functional is made to match one measured line of each element, which no shift depends on: Zr 3d5/2 at 178.8 eV from the Fermi level in zirconium (as given by the X-Ray Data Booklet), with HSE06 made to match r²SCAN on ZrCl4 gas instead; C 1s at 290.84 eV in CH4 gas (as given by Wang and Chong, 2025); O 1s at 539.9 eV in H2O gas (as given by Ozaki et al., 2016). ", "known_errors": "Our lab check was on free molecules. r²SCAN missed 90 measured shifts between two gases or two atoms of one by 0.14 eV on average, or 7% of their mean size (HSE06 by 0.16 eV, RPBE by 0.21 eV and PBEsol by 0.17 eV), and by 0.8 at most, and had the right sign in 86 of the 86 of 0.2 eV or more. That met our own marks. It didn't cover all of this molecule's elements. A transition metal's own line in a compound is less sure: r²SCAN missed 6 measured shifts of Ti, Cr, Fe and Co between gases by 0.45 eV on average, or 18% (HSE06 by 0.30 eV). The scale of Zr is set in a metallic crystal, and carries over to other materials less well. On such scales r²SCAN's binding energies of gases were off from measurements by -0.1 to +0.1 eV for Sn, -1.2 to -0.3 eV for Ti, -1.1 to -0.3 eV for Cr, +0.3 to +0.4 eV for Fe and +0.2 to +0.9 eV for Co (at most 0.3%), and no other element was tested. A distance between such a line and another element's has that error too, and shifts between like compounds should be surer. On the molecules by which we chose the PAW files, r²SCAN's shifts differed on average from those of all-electron PySCF, whose whole core relaxes, by 0.05 eV for Zr (2%; 4 molecules; 0.05 eV in the final-state part alone), 0.05 eV for C (1%; 10 molecules; 0.03 eV in the final-state part alone) and 0.03 eV for O (2%; 8 molecules; 0.05 eV in the final-state part alone). A line also depends on its structure: bonds 0.02 Å shorter moved one molecule's Hf 4f by 0.22 eV.", "lines": [{"line": "Zr 3d5/2", "atom": "Zr1", "which_is": "Zr bonded to 4 O", "atoms_like_it_with_itself": 1, "bond_lengths_ang": {"O": [1.93, 1.94, 1.94, 1.94]}, "binding_energy_eV": {"r²SCAN": 186.58, "HSE06": 186.64, "RPBE": 186.3, "PBEsol": 186.26}, "shifts": [{"from": "free ZrCl4's Zr bonded to 4 Cl", "eV": {"r²SCAN": -2.77, "HSE06": -2.71, "RPBE": -2.7, "PBEsol": -2.69}, "initial-state_part_in_r²SCAN_eV": -2.86, "final-state_part_in_r²SCAN_eV": 0.09}], "in_r²SCAN": {"bader_charge_without_and_with_the_hole_e": [2.6, 2.64]}}, {"line": "C 1s", "atom": "C2", "which_is": "C bonded to 3 H and C", "atoms_like_it_with_itself": 8, "bond_lengths_ang": {"H": [1.09, 1.09, 1.09], "C": [1.52]}, "binding_energy_eV": {"r²SCAN": 290.16, "HSE06": 290.18, "RPBE": 290.11, "PBEsol": 290.18}, "shifts": [{"from": "free CH4's C bonded to 4 H", "eV": {"r²SCAN": -0.68, "HSE06": -0.66, "RPBE": -0.73, "PBEsol": -0.66}, "initial-state_part_in_r²SCAN_eV": 0.14, "final-state_part_in_r²SCAN_eV": -0.82}], "in_r²SCAN": {"bader_charge_without_and_with_the_hole_e": [0.03, -1.07], "range_of_the_like_atoms'_initial-state_shifts_from_this_one_eV": [-0.08, 0.03]}}, {"line": "C 1s", "atom": "C3", "which_is": "C bonded to H, O and 2 C", "atoms_like_it_with_itself": 4, "bond_lengths_ang": {"H": [1.1], "O": [1.4], "C": [1.52, 1.52]}, "binding_energy_eV": {"r²SCAN": 291.72, "HSE06": 291.79, "RPBE": 291.61, "PBEsol": 291.76}, "shifts": [{"from": "free CH4's C bonded to 4 H", "eV": {"r²SCAN": 0.88, "HSE06": 0.95, "RPBE": 0.77, "PBEsol": 0.92}, "initial-state_part_in_r²SCAN_eV": 1.94, "final-state_part_in_r²SCAN_eV": -1.06}], "in_r²SCAN": {"bader_charge_without_and_with_the_hole_e": [0.6, -0.51], "range_of_the_like_atoms'_initial-state_shifts_from_this_one_eV": [-0.06, 0.04]}}, {"line": "O 1s", "atom": "O4", "which_is": "O bonded to C and Zr", "atoms_like_it_with_itself": 4, "bond_lengths_ang": {"C": [1.4], "Zr": [1.94]}, "binding_energy_eV": {"r²SCAN": 536.29, "HSE06": 536.27, "RPBE": 536.15, "PBEsol": 536.41}, "shifts": [{"from": "free H2O's O bonded to 2 H", "eV": {"r²SCAN": -3.61, "HSE06": -3.63, "RPBE": -3.75, "PBEsol": -3.49}, "initial-state_part_in_r²SCAN_eV": -0.91, "final-state_part_in_r²SCAN_eV": -2.7}], "in_r²SCAN": {"bader_charge_without_and_with_the_hole_e": [-1.26, -0.72], "range_of_the_like_atoms'_initial-state_shifts_from_this_one_eV": [-0.08, 0.07]}}], "agreement_of_the_functionals": {"shifts_whose_sign_they_agree_on": 4, "shifts_whose_sign_they_disagree_on": 0, "their_mean_span": "0.15 eV, or 7% of the shifts' mean size"}, "structure": {"about": "In Å. The atoms with lines are numbered.", "atoms": ["Zr1 0.00 0.00 0.00", "C2 -3.02 1.67 -1.96", "C3 -1.79 2.40 -1.44", "O4 -0.90 1.48 -0.86", "C -2.15 3.47 -0.43", "H -2.66 3.03 0.42", "H -2.80 4.23 -0.87", "H -1.25 3.97 -0.07", "H -1.28 2.87 -2.29", "H -3.71 2.35 -2.45", "H -2.73 0.89 -2.66", "H -3.55 1.19 -1.12", "C 3.30 -1.85 -1.16", "C 3.19 -0.37 -0.86", "C 4.10 0.05 0.28", "O 1.86 -0.04 -0.55", "H 2.62 -2.13 -1.97", "H 4.32 -2.12 -1.45", "H 3.03 -2.43 -0.28", "H 3.47 0.20 -1.76", "H 5.15 -0.16 0.05", "H 3.99 1.12 0.48", "H 3.84 -0.50 1.19", "C -1.27 -3.78 0.52", "C -1.63 -2.83 -0.61", "C -3.11 -2.49 -0.62", "O -0.87 -1.65 -0.50", "H -1.52 -3.31 1.48", "H -1.83 -4.71 0.44", "H -0.21 -4.00 0.51", "H -1.37 -3.31 -1.57", "H -3.39 -2.02 0.32", "H -3.33 -1.79 -1.43", "H -3.72 -3.38 -0.76", "C -1.15 -0.80 3.83", "C -0.50 0.44 3.25", "C -1.43 1.65 3.32", "O -0.13 0.21 1.92", "H -0.48 -1.66 3.75", "H -2.07 -1.04 3.28", "H -1.41 -0.66 4.88", "H 0.41 0.67 3.82", "H -2.35 1.44 2.77", "H -1.69 1.89 4.36", "H -0.95 2.52 2.87"]}, "run_times": ["the ground state of a molecule in VASP, in PBEsol and then RPBE and then r²SCAN and then HSE06 (45 atoms): 923 s on 16 vCPUs (AMD EPYC).", "a core hole of a molecule in VASP, in PBEsol and then RPBE and then r²SCAN and then HSE06, 4 runs (45 atoms): 409 to 621 s each on 16 vCPUs (AMD EPYC, Intel Xeon)."]}